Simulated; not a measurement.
{"series": "on Si(100)-(2×1), with one H on each dimer atom: SiHL₃ binds at Si–H and loses L as HL", "what_changes": "the ligand L", "about": "These values are gathered from the members' own records, and the series may have further members that aren't given here. A pair of members is compared in the methods that have both. The methods disagree on it if two put it in opposite orders, each by more than any stated margin, and it's otherwise too close to tell if one is within that margin. Signs are counted likewise. A percentage is null where the mean size is within the margin. Agreement between methods doesn't show that they're right.", "quantities": [{"quantity": "the barrier from the lowest earlier minimum on the surface to the saddle, in eV", "methods_and_checks": [{"for": ["Cl"], "about": "Plane-wave PAW DFT on slabs in the DFT code, with no zero-point terms. A learned potential proposed the structures, r²SCAN+rVV10 converged them, and any other method is a single point on those. This sort of step hasn't been checked against measurements. Where 17 of our saddles' energies from the gas were set against experiments, mostly for small molecules on silicon and metals, r²SCAN+rVV10 was off by 0.38 eV on average (70% of their mean size), and too low in 16. On the same structures the error was 0.30 eV (55%) in rev-vdW-DF2, 0.28 eV (51%) in RPBE. RPBE has no dispersion term, so can put a state that dispersion binds, as it does a large adsorbed molecule, far too high. The methods' agreement is therefore also counted without it. A value “on a cluster” is a hybrid's on the slab, corrected to the named method on a cluster that is cut from it, and so isn't independent of that hybrid's."}, {"for": ["NMe₂"], "about": "Plane-wave PAW DFT on slabs in the DFT code, with no zero-point terms. A learned potential proposed the structures, r²SCAN+rVV10 converged them, and any other method is a single point on those. This sort of step hasn't been checked against measurements. Where 17 of our saddles' energies from the gas were set against experiments, mostly for small molecules on silicon and metals, r²SCAN+rVV10 was off by 0.38 eV on average (70% of their mean size), and too low in 16. On the same structures the error was 0.30 eV (55%) in rev-vdW-DF2, 0.28 eV (51%) in RPBE. RPBE has no dispersion term, so can put a state that dispersion binds, as it does a large adsorbed molecule, far too high. The methods' agreement is therefore also counted without it."}], "members": [{"member": "Cl", "r²SCAN+rVV10": 1.91, "CCSD(T) on a cluster": 2.14, "HSE06-D3(BJ)": 1.87, "rev-vdW-DF2": 1.78, "RPBE": 2.38, "ωB97M-V": 2.1}, {"member": "NMe₂", "r²SCAN+rVV10": 1.12, "HSE06-D3(BJ)": 1.03, "rev-vdW-DF2": 1.08, "RPBE": 1.41, "ωB97M-V": 1.23}], "agreement": {"margin": 0.03, "all methods but CCSD(T) on a cluster and RPBE": {"on_each_member's_sign": {"agree": 2, "disagree": 0}, "on_each_pair's_order": {"agree": 1, "disagree": 0}}, "all methods": {"on_each_member's_sign": {"agree": 2, "disagree": 0}, "on_each_pair's_order": {"agree": 1, "disagree": 0}}, "HSE06-D3(BJ) against r²SCAN+rVV10": {"on_each_member's_sign": {"agree": 2, "disagree": 0}, "on_each_pair's_order": {"agree": 1, "disagree": 0}, "mean_difference": -0.065, "mean_absolute_difference_as_percent_of_the_mean_size": 4.3, "mean_absolute_difference_in_changes_between_members_as_percent_of_their_mean_size": 6.3}, "rev-vdW-DF2 against r²SCAN+rVV10": {"on_each_member's_sign": {"agree": 2, "disagree": 0}, "on_each_pair's_order": {"agree": 1, "disagree": 0}, "mean_difference": -0.085, "mean_absolute_difference_as_percent_of_the_mean_size": 5.6, "mean_absolute_difference_in_changes_between_members_as_percent_of_their_mean_size": 11.4}, "ωB97M-V against r²SCAN+rVV10": {"on_each_member's_sign": {"agree": 2, "disagree": 0}, "on_each_pair's_order": {"agree": 1, "disagree": 0}, "mean_difference": 0.15, "mean_absolute_difference_as_percent_of_the_mean_size": 9.9, "mean_absolute_difference_in_changes_between_members_as_percent_of_their_mean_size": 10.1}, "RPBE against r²SCAN+rVV10": {"on_each_member's_sign": {"agree": 2, "disagree": 0}, "on_each_pair's_order": {"agree": 1, "disagree": 0}, "mean_difference": 0.38, "mean_absolute_difference_as_percent_of_the_mean_size": 25.1, "mean_absolute_difference_in_changes_between_members_as_percent_of_their_mean_size": 22.8}}}, {"quantity": "the largest rise on the whole way from the reactants to the products, any desorption included, in eV", "methods_and_checks": [{"for": ["Cl"], "about": "Plane-wave PAW DFT on slabs in the DFT code, with no zero-point terms. A learned potential proposed the structures, r²SCAN+rVV10 converged them, and any other method is a single point on those. This sort of step hasn't been checked against measurements. Where 17 of our saddles' energies from the gas were set against experiments, mostly for small molecules on silicon and metals, r²SCAN+rVV10 was off by 0.38 eV on average (70% of their mean size), and too low in 16. On the same structures the error was 0.30 eV (55%) in rev-vdW-DF2, 0.28 eV (51%) in RPBE. RPBE has no dispersion term, so can put a state that dispersion binds, as it does a large adsorbed molecule, far too high. The methods' agreement is therefore also counted without it. A value “on a cluster” is a hybrid's on the slab, corrected to the named method on a cluster that is cut from it, and so isn't independent of that hybrid's."}, {"for": ["NMe₂"], "about": "Plane-wave PAW DFT on slabs in the DFT code, with no zero-point terms. A learned potential proposed the structures, r²SCAN+rVV10 converged them, and any other method is a single point on those. This sort of step hasn't been checked against measurements. Where 17 of our saddles' energies from the gas were set against experiments, mostly for small molecules on silicon and metals, r²SCAN+rVV10 was off by 0.38 eV on average (70% of their mean size), and too low in 16. On the same structures the error was 0.30 eV (55%) in rev-vdW-DF2, 0.28 eV (51%) in RPBE. RPBE has no dispersion term, so can put a state that dispersion binds, as it does a large adsorbed molecule, far too high. The methods' agreement is therefore also counted without it."}], "members": [{"member": "Cl", "r²SCAN+rVV10": 1.91, "CCSD(T) on a cluster": 2.14, "HSE06-D3(BJ)": 1.87, "rev-vdW-DF2": 1.78, "RPBE": 2.62, "ωB97M-V": 2.1}, {"member": "NMe₂", "r²SCAN+rVV10": 1.12, "HSE06-D3(BJ)": 1.03, "rev-vdW-DF2": 1.08, "RPBE": 1.79, "ωB97M-V": 1.23}], "agreement": {"margin": 0.03, "all methods but CCSD(T) on a cluster and RPBE": {"on_each_member's_sign": {"agree": 2, "disagree": 0}, "on_each_pair's_order": {"agree": 1, "disagree": 0}}, "all methods": {"on_each_member's_sign": {"agree": 2, "disagree": 0}, "on_each_pair's_order": {"agree": 1, "disagree": 0}}, "HSE06-D3(BJ) against r²SCAN+rVV10": {"on_each_member's_sign": {"agree": 2, "disagree": 0}, "on_each_pair's_order": {"agree": 1, "disagree": 0}, "mean_difference": -0.065, "mean_absolute_difference_as_percent_of_the_mean_size": 4.3, "mean_absolute_difference_in_changes_between_members_as_percent_of_their_mean_size": 6.3}, "rev-vdW-DF2 against r²SCAN+rVV10": {"on_each_member's_sign": {"agree": 2, "disagree": 0}, "on_each_pair's_order": {"agree": 1, "disagree": 0}, "mean_difference": -0.085, "mean_absolute_difference_as_percent_of_the_mean_size": 5.6, "mean_absolute_difference_in_changes_between_members_as_percent_of_their_mean_size": 11.4}, "ωB97M-V against r²SCAN+rVV10": {"on_each_member's_sign": {"agree": 2, "disagree": 0}, "on_each_pair's_order": {"agree": 1, "disagree": 0}, "mean_difference": 0.15, "mean_absolute_difference_as_percent_of_the_mean_size": 9.9, "mean_absolute_difference_in_changes_between_members_as_percent_of_their_mean_size": 10.1}, "RPBE against r²SCAN+rVV10": {"on_each_member's_sign": {"agree": 2, "disagree": 0}, "on_each_pair's_order": {"agree": 1, "disagree": 0}, "mean_difference": 0.69, "mean_absolute_difference_as_percent_of_the_mean_size": 45.5, "mean_absolute_difference_in_changes_between_members_as_percent_of_their_mean_size": 5.1}}}, {"quantity": "the saddle's energy from the gas, in eV", "methods_and_checks": [{"for": ["Cl"], "about": "Plane-wave PAW DFT on slabs in the DFT code, with no zero-point terms. A learned potential proposed the structures, r²SCAN+rVV10 converged them, and any other method is a single point on those. This sort of step hasn't been checked against measurements. Where 17 of our saddles' energies from the gas were set against experiments, mostly for small molecules on silicon and metals, r²SCAN+rVV10 was off by 0.38 eV on average (70% of their mean size), and too low in 16. On the same structures the error was 0.30 eV (55%) in rev-vdW-DF2, 0.28 eV (51%) in RPBE. RPBE has no dispersion term, so can put a state that dispersion binds, as it does a large adsorbed molecule, far too high. The methods' agreement is therefore also counted without it. A value “on a cluster” is a hybrid's on the slab, corrected to the named method on a cluster that is cut from it, and so isn't independent of that hybrid's."}, {"for": ["NMe₂"], "about": "Plane-wave PAW DFT on slabs in the DFT code, with no zero-point terms. A learned potential proposed the structures, r²SCAN+rVV10 converged them, and any other method is a single point on those. This sort of step hasn't been checked against measurements. Where 17 of our saddles' energies from the gas were set against experiments, mostly for small molecules on silicon and metals, r²SCAN+rVV10 was off by 0.38 eV on average (70% of their mean size), and too low in 16. On the same structures the error was 0.30 eV (55%) in rev-vdW-DF2, 0.28 eV (51%) in RPBE. RPBE has no dispersion term, so can put a state that dispersion binds, as it does a large adsorbed molecule, far too high. The methods' agreement is therefore also counted without it."}], "members": [{"member": "Cl", "r²SCAN+rVV10": 1.64, "CCSD(T) on a cluster": 1.79, "HSE06-D3(BJ)": 1.45, "rev-vdW-DF2": 1.49, "RPBE": 2.62, "ωB97M-V": 1.74}, {"member": "NMe₂", "r²SCAN+rVV10": 0.59, "HSE06-D3(BJ)": 0.37, "rev-vdW-DF2": 0.55, "RPBE": 1.79, "ωB97M-V": 0.57}], "agreement": {"margin": 0.03, "all methods but CCSD(T) on a cluster and RPBE": {"on_each_member's_sign": {"agree": 2, "disagree": 0}, "on_each_pair's_order": {"agree": 1, "disagree": 0}}, "all methods": {"on_each_member's_sign": {"agree": 2, "disagree": 0}, "on_each_pair's_order": {"agree": 1, "disagree": 0}}, "HSE06-D3(BJ) against r²SCAN+rVV10": {"on_each_member's_sign": {"agree": 2, "disagree": 0}, "on_each_pair's_order": {"agree": 1, "disagree": 0}, "mean_difference": -0.205, "mean_absolute_difference_as_percent_of_the_mean_size": 18.4, "mean_absolute_difference_in_changes_between_members_as_percent_of_their_mean_size": 2.9}, "rev-vdW-DF2 against r²SCAN+rVV10": {"on_each_member's_sign": {"agree": 2, "disagree": 0}, "on_each_pair's_order": {"agree": 1, "disagree": 0}, "mean_difference": -0.095, "mean_absolute_difference_as_percent_of_the_mean_size": 8.5, "mean_absolute_difference_in_changes_between_members_as_percent_of_their_mean_size": 10.5}, "ωB97M-V against r²SCAN+rVV10": {"on_each_member's_sign": {"agree": 2, "disagree": 0}, "on_each_pair's_order": {"agree": 1, "disagree": 0}, "mean_difference": 0.04, "mean_absolute_difference_as_percent_of_the_mean_size": 5.4, "mean_absolute_difference_in_changes_between_members_as_percent_of_their_mean_size": 11.4}, "RPBE against r²SCAN+rVV10": {"on_each_member's_sign": {"agree": 2, "disagree": 0}, "on_each_pair's_order": {"agree": 1, "disagree": 0}, "mean_difference": 1.09, "mean_absolute_difference_as_percent_of_the_mean_size": 97.8, "mean_absolute_difference_in_changes_between_members_as_percent_of_their_mean_size": 21.0}}}, {"quantity": "the adsorption energy, in eV", "methods_and_checks": [{"for": ["Cl"], "about": "Plane-wave PAW DFT on slabs in the DFT code, with no zero-point terms. A learned potential proposed the structures, r²SCAN+rVV10 converged them, and any other method is a single point on those. This sort of step hasn't been checked against measurements. Where 17 of our saddles' energies from the gas were set against experiments, mostly for small molecules on silicon and metals, r²SCAN+rVV10 was off by 0.38 eV on average (70% of their mean size), and too low in 16. On the same structures the error was 0.30 eV (55%) in rev-vdW-DF2, 0.28 eV (51%) in RPBE. RPBE has no dispersion term, so can put a state that dispersion binds, as it does a large adsorbed molecule, far too high. The methods' agreement is therefore also counted without it. A value “on a cluster” is a hybrid's on the slab, corrected to the named method on a cluster that is cut from it, and so isn't independent of that hybrid's."}, {"for": ["NMe₂"], "about": "Plane-wave PAW DFT on slabs in the DFT code, with no zero-point terms. A learned potential proposed the structures, r²SCAN+rVV10 converged them, and any other method is a single point on those. This sort of step hasn't been checked against measurements. Where 17 of our saddles' energies from the gas were set against experiments, mostly for small molecules on silicon and metals, r²SCAN+rVV10 was off by 0.38 eV on average (70% of their mean size), and too low in 16. On the same structures the error was 0.30 eV (55%) in rev-vdW-DF2, 0.28 eV (51%) in RPBE. RPBE has no dispersion term, so can put a state that dispersion binds, as it does a large adsorbed molecule, far too high. The methods' agreement is therefore also counted without it."}], "members": [{"member": "Cl", "r²SCAN+rVV10": -0.28, "CCSD(T) on a cluster": -0.35, "HSE06-D3(BJ)": -0.42, "rev-vdW-DF2": -0.29, "RPBE": 0.24, "ωB97M-V": -0.36}, {"member": "NMe₂", "r²SCAN+rVV10": -0.53, "HSE06-D3(BJ)": -0.66, "rev-vdW-DF2": -0.53, "RPBE": 0.39, "ωB97M-V": -0.66}], "agreement": {"margin": 0.03, "all methods but CCSD(T) on a cluster and RPBE": {"on_each_member's_sign": {"agree": 2, "disagree": 0}, "on_each_pair's_order": {"agree": 1, "disagree": 0}}, "all methods": {"on_each_member's_sign": {"agree": 0, "disagree": 2}, "on_each_pair's_order": {"agree": 0, "disagree": 1}}, "HSE06-D3(BJ) against r²SCAN+rVV10": {"on_each_member's_sign": {"agree": 2, "disagree": 0}, "on_each_pair's_order": {"agree": 1, "disagree": 0}, "mean_difference": -0.135, "mean_absolute_difference_as_percent_of_the_mean_size": 33.3, "mean_absolute_difference_in_changes_between_members_as_percent_of_their_mean_size": 4.0}, "rev-vdW-DF2 against r²SCAN+rVV10": {"on_each_member's_sign": {"agree": 2, "disagree": 0}, "on_each_pair's_order": {"agree": 1, "disagree": 0}, "mean_difference": -0.005, "mean_absolute_difference_as_percent_of_the_mean_size": 1.2, "mean_absolute_difference_in_changes_between_members_as_percent_of_their_mean_size": 4.0}, "ωB97M-V against r²SCAN+rVV10": {"on_each_member's_sign": {"agree": 2, "disagree": 0}, "on_each_pair's_order": {"agree": 1, "disagree": 0}, "mean_difference": -0.105, "mean_absolute_difference_as_percent_of_the_mean_size": 25.9, "mean_absolute_difference_in_changes_between_members_as_percent_of_their_mean_size": 20.0}, "RPBE against r²SCAN+rVV10": {"on_each_member's_sign": {"agree": 0, "disagree": 2}, "on_each_pair's_order": {"agree": 0, "disagree": 1}, "mean_difference": 0.72, "mean_absolute_difference_as_percent_of_the_mean_size": 177.8, "mean_absolute_difference_in_changes_between_members_as_percent_of_their_mean_size": 160.0}}}, {"quantity": "the reaction energy, in eV", "methods_and_checks": [{"for": ["Cl"], "about": "Plane-wave PAW DFT on slabs in the DFT code, with no zero-point terms. A learned potential proposed the structures, r²SCAN+rVV10 converged them, and any other method is a single point on those. This sort of step hasn't been checked against measurements. Where 17 of our saddles' energies from the gas were set against experiments, mostly for small molecules on silicon and metals, r²SCAN+rVV10 was off by 0.38 eV on average (70% of their mean size), and too low in 16. On the same structures the error was 0.30 eV (55%) in rev-vdW-DF2, 0.28 eV (51%) in RPBE. RPBE has no dispersion term, so can put a state that dispersion binds, as it does a large adsorbed molecule, far too high. The methods' agreement is therefore also counted without it. A value “on a cluster” is a hybrid's on the slab, corrected to the named method on a cluster that is cut from it, and so isn't independent of that hybrid's."}, {"for": ["NMe₂"], "about": "Plane-wave PAW DFT on slabs in the DFT code, with no zero-point terms. A learned potential proposed the structures, r²SCAN+rVV10 converged them, and any other method is a single point on those. This sort of step hasn't been checked against measurements. Where 17 of our saddles' energies from the gas were set against experiments, mostly for small molecules on silicon and metals, r²SCAN+rVV10 was off by 0.38 eV on average (70% of their mean size), and too low in 16. On the same structures the error was 0.30 eV (55%) in rev-vdW-DF2, 0.28 eV (51%) in RPBE. RPBE has no dispersion term, so can put a state that dispersion binds, as it does a large adsorbed molecule, far too high. The methods' agreement is therefore also counted without it."}], "members": [{"member": "Cl", "r²SCAN+rVV10": 0.6, "CCSD(T) on a cluster": 0.5, "HSE06-D3(BJ)": 0.33, "rev-vdW-DF2": 0.5, "RPBE": 0.93, "ωB97M-V": 0.55}, {"member": "NMe₂", "r²SCAN+rVV10": 0.15, "HSE06-D3(BJ)": -0.12, "rev-vdW-DF2": 0.08, "RPBE": 0.7, "ωB97M-V": 0.09}], "agreement": {"margin": 0.03, "all methods but CCSD(T) on a cluster and RPBE": {"on_each_member's_sign": {"agree": 1, "disagree": 1}, "on_each_pair's_order": {"agree": 1, "disagree": 0}}, "all methods": {"on_each_member's_sign": {"agree": 1, "disagree": 1}, "on_each_pair's_order": {"agree": 1, "disagree": 0}}, "HSE06-D3(BJ) against r²SCAN+rVV10": {"on_each_member's_sign": {"agree": 1, "disagree": 1}, "on_each_pair's_order": {"agree": 1, "disagree": 0}, "mean_difference": -0.27, "mean_absolute_difference_as_percent_of_the_mean_size": 72.0, "mean_absolute_difference_in_changes_between_members_as_percent_of_their_mean_size": 0.0}, "rev-vdW-DF2 against r²SCAN+rVV10": {"on_each_member's_sign": {"agree": 2, "disagree": 0}, "on_each_pair's_order": {"agree": 1, "disagree": 0}, "mean_difference": -0.085, "mean_absolute_difference_as_percent_of_the_mean_size": 22.7, "mean_absolute_difference_in_changes_between_members_as_percent_of_their_mean_size": 6.7}, "ωB97M-V against r²SCAN+rVV10": {"on_each_member's_sign": {"agree": 2, "disagree": 0}, "on_each_pair's_order": {"agree": 1, "disagree": 0}, "mean_difference": -0.055, "mean_absolute_difference_as_percent_of_the_mean_size": 14.7, "mean_absolute_difference_in_changes_between_members_as_percent_of_their_mean_size": 2.2}, "RPBE against r²SCAN+rVV10": {"on_each_member's_sign": {"agree": 2, "disagree": 0}, "on_each_pair's_order": {"agree": 1, "disagree": 0}, "mean_difference": 0.44, "mean_absolute_difference_as_percent_of_the_mean_size": 117.3, "mean_absolute_difference_in_changes_between_members_as_percent_of_their_mean_size": 48.9}}}]}